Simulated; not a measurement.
{"material": "amorphous SiO₂/largely crystalline HfO₂ with an oxide layer of 75% B and 25% Sn", "family": "dipole layers between amorphous silica and largely crystalline hafnia", "design": {"dopant": "Sn", "codopant": "B", "share": 75}, "added_cations_1e14_per_cm2": {"B": 5.44, "Sn": 1.81}, "method": "Learned potentials made this structure. NEP89 quenched the two films, and PET-MAD relaxed them, and then, with every mass set to 25 u, melted the middle of the stack at 5000 K, held it at 3200 K for 4.5 ps, cooled it to 1400 K in 9 ps and then to 100 K, and relaxed it. r²SCAN at 500 eV (PAW, Γ point, dipole correction) then relaxed it for up to 12 steps, towards 0.12 eV/Å. Atoms tagged 0 stayed where the potentials put them, and those tagged 2 moved as one body. The undoped stacks' and crystalline oxides' values were calculated beforehand in the DFT code, with the same PAW files. A threshold shift is the vacuum step of a blank, which is the same stack with a layer of HfO₂, less this stack's.", "check_against_measurements": "This method missed its check: for six elements, differences between mean shifts were 0.32 V off, where 0.25 was allowed and predicting no change gives 0.44. That supports a large change's direction, and not its size. The other quantities are unchecked. No measured shift was compared for B. No measured shift was compared for Sn.", "limits": "There is no silicon channel, gate metal or fixed charge, and the layer was put at the interface by hand. The potentials have no explicit long-range electrostatics. PET-MAD's energies favour large dipoles more than r²SCAN's do, so it probably exaggerates differences between layers. The slab's free faces can set its gap. The melt's height is fixed by an assumed volume for each oxide, which the added thickness mostly repeats.", "note": "This is one small glass. Its step scatters from glass to glass by 0.6 to 1.2 V, depending on the layer, so only the mean of many is a prediction. A state's shares are as the DFT code divides it among the atoms, and another division would give other shares.", "zero_of_the_shifts": "The blank only adds HfO₂ to HfO₂, which should shift nothing, yet its vacuum step lies 0.26 ± 0.05 V from that of the stack with no layer, for an unknown cause. So the zero of these shifts is unsure by about that much, and those from the blank were mostly more negative than the measured ones. This layer's mean shift is negative from the blank and positive from the stack with no layer, so the calculation doesn't show which way it moves a threshold.", "threshold_shift_of_all_cells_V": {"mean": -0.013, "standard_error": 0.08, "cells": 111, "mean_from_the_stack_with_no_layer": 0.24}, "r2SCAN": {"vacuum_step_hafnia_less_silica_eV": -0.116, "slab_gap_eV": 3.202, "highest_filled_state_shares": {"Si": 0.0, "O": 0.95, "Hf": 0.03, "Sn": 0.0, "B": 0.01}, "lowest_empty_state_shares": {"Si": 0.01, "O": 0.52, "Hf": 0.09, "Sn": 0.35, "B": 0.02}, "threshold_shift_V": -0.281, "largest_force_left_eV_per_angstrom": 0.423, "dopants": {"B": {"effective_coordination_number": 2.94, "oxygen_bond_angstrom": 1.376, "share_of_its_oxygens_on_Si": 0.28, "share_of_its_oxygens_on_Hf": 0.61}, "Sn": {"effective_coordination_number": 4.58, "oxygen_bond_angstrom": 2.025, "share_of_its_oxygens_on_Si": 0.4, "share_of_its_oxygens_on_Hf": 0.4}}, "Si_O_Si_bridges": 41, "oxygens_on_one_Si": 14, "O_O_bonds": 0}, "structure_from_the_learned_potentials": {"cell_angstrom": [10.5, 10.5, 30.0], "elements": "Si O O Si Si Si Si O O Si Si O Si O O O O O O Si O O Si O O O O Si O Si O Si O O O O O O Si O O O Si O Si O Si Si O Si O Si Si O O Si O O O O O O O Si O Si O O O O O O O O O O Hf O O O O O O Hf Hf O Hf Hf Hf Hf O Hf O O Hf Hf Hf O O O O O O Hf Hf O O O O O O O Hf O O Hf O O O O O Hf O Hf O O O O O O O Hf O Hf O Hf Hf O O O Hf O Hf Hf Sn O O B O Sn B O B O B O O O B O B O O O O", "tags": "111001111100101010001101100110101000101010111000011100101001101101110101111211211211111112111211211121221121112122111221211122121221121121112211111111111111111111111", "positions_angstrom": [[1.977, 6.823, 13.525], [4.234, 4.286, 10.937], [4.729, 8.663, 13.716], [3.596, 3.694, 6.727], [5.059, 10.08, 8.547], [7.394, 4.979, 14.489], [3.189, 4.737, 12.09], [10.44, 9.949, 12.376], [8.664, 4.698, 13.441], [1.47, 9.531, 12.618], [6.963, 6.134, 8.315], [6.933, 4.547, 8.605], [9.355, 10.1, 11.184], [4.485, 0.013, 5.337], [1.717, 4.764, 16.32], [4.47, 0.942, 7.851], [4.236, 9.791, 9.866], [0.477, 1.61, 7.994], [4.698, 9.013, 7.399], [1.615, 8.083, 7.186], [6.563, 3.602, 14.507], [10.419, 5.927, 9.418], [4.222, 6.594, 6.68], [10.156, 4.282, 11.356], [7.742, 3.698, 10.983], [10.227, 4.294, 7.336], [6.672, 10.283, 8.714], [5.745, 9.392, 12.729], [4.168, 5.142, 15.386], [5.058, 1.201, 6.334], [8.192, 6.248, 11.507], [3.952, 9.093, 5.936], [10.031, 0.126, 9.83], [4.401, 7.62, 5.399], [2.312, 8.982, 5.977], [0.42, 6.954, 7.114], [3.453, 6.141, 13.007], [8.428, 6.353, 7.612], [4.294, 3.12, 9.775], [5.656, 6.439, 7.422], [0.858, 9.294, 16.026], [4.059, 3.789, 8.275], [3.757, 0.353, 11.003], [3.466, 1.832, 10.371], [7.191, 3.242, 9.53], [4.502, 2.638, 5.883], [7.608, 0.792, 7.815], [0.862, 3.185, 7.811], [8.03, 2.126, 8.686], [7.515, 7.597, 10.926], [2.346, 10.311, 11.527], [0.737, 4.833, 10.301], [9.959, 5.845, 7.853], [2.048, 3.235, 6.711], [8.702, 8.672, 10.815], [10.395, 0.1, 8.248], [6.864, 7.172, 9.52], [1.39, 3.783, 9.238], [3.802, 5.15, 6.079], [4.947, 0.192, 12.103], [4.359, 0.863, 17.918], [8.996, 0.065, 7.386], [8.258, 5.115, 15.86], [4.008, 0.462, 16.305], [0.916, 9.347, 7.987], [8.678, 4.74, 11.8], [5.787, 2.523, 9.795], [6.267, 8.265, 11.685], [6.688, 1.162, 6.499], [1.95, 5.328, 11.219], [2.917, 7.122, 7.595], [6.476, 6.229, 14.092], [4.798, 8.091, 18.829], [1.526, 3.281, 20.1], [9.18, 2.455, 19.76], [6.786, 0.242, 24.663], [6.885, 1.983, 15.54], [8.162, 1.392, 14.142], [8.716, 6.018, 23.023], [0.68, 2.77, 15.1], [1.006, 2.112, 17.928], [9.98, 3.978, 22.282], [2.741, 1.451, 15.864], [8.29, 1.069, 18.673], [2.699, 3.41, 15.162], [6.255, 6.101, 21.744], [2.638, 7.194, 19.499], [5.749, 6.278, 19.833], [0.034, 2.382, 21.234], [5.313, 5.818, 23.533], [7.445, 6.555, 18.629], [5.66, 2.228, 21.672], [9.171, 10.107, 19.908], [3.626, 9.409, 23.491], [5.618, 9.942, 19.796], [10.333, 5.901, 21.554], [7.652, 7.596, 22.317], [1.135, 5.921, 19.425], [1.978, 10.213, 18.386], [3.098, 7.171, 17.569], [6.698, 4.819, 24.507], [9.961, 4.39, 17.459], [0.418, 7.519, 22.787], [5.546, 9.86, 23.473], [1.298, 4.263, 18.242], [6.661, 8.335, 20.567], [7.46, 2.684, 22.573], [4.169, 2.705, 20.303], [1.988, 9.931, 14.087], [3.575, 7.816, 21.182], [2.038, 2.481, 22.408], [10.488, 7.03, 15.912], [2.79, 0.553, 22.235], [6.111, 7.889, 23.643], [8.302, 0.646, 11.844], [8.213, 4.653, 18.496], [7.202, 2.638, 17.511], [6.431, 0.274, 21.856], [4.672, 4.105, 22.51], [7.082, 9.826, 18.371], [3.559, 6.55, 24.035], [2.971, 4.098, 21.45], [0.982, 5.62, 13.851], [8.402, 8.374, 19.01], [8.594, 9.275, 22.934], [9.938, 0.81, 22.378], [1.268, 0.599, 20.435], [8.95, 2.405, 24.612], [4.781, 3.092, 16.226], [1.886, 5.644, 22.0], [4.506, 1.296, 23.059], [10.322, 5.115, 15.465], [5.412, 0.674, 15.536], [8.228, 0.934, 23.494], [6.437, 4.264, 19.675], [10.239, 9.324, 21.693], [8.352, 4.061, 23.708], [9.222, 5.124, 20.029], [3.866, 5.521, 19.944], [6.33, 1.476, 19.697], [2.509, 7.677, 22.791], [1.504, 9.608, 22.539], [2.658, 1.575, 19.03], [5.273, 3.062, 18.437], [4.743, 6.997, 14.716], [9.203, 7.63, 20.83], [3.316, 9.533, 16.068], [4.365, 7.674, 17.515], [5.247, 7.656, 16.514], [0.561, 1.102, 16.251], [7.863, 0.525, 13.154], [9.153, 0.944, 16.85], [0.01, 8.242, 16.507], [1.5, 7.911, 12.444], [1.416, 9.944, 19.559], [2.522, 7.66, 14.848], [9.701, 8.486, 17.569], [7.055, 9.963, 13.483], [4.892, 4.48, 16.334], [3.841, 0.168, 20.541], [2.243, 9.1, 15.226], [3.208, 3.362, 18.124], [5.519, 4.929, 17.443], [1.141, 8.697, 20.029], [2.976, 3.584, 13.203]]}, "structure_after_r2SCAN": {"cell_angstrom": [10.5, 10.5, 30.0], "elements": "Si O O Si Si Si Si O O Si Si O Si O O O O O O Si O O Si O O O O Si O Si O Si O O O O O O Si O O O Si O Si O Si Si O Si O Si Si O O Si O O O O O O O Si O Si O O O O O O O O O O Hf O O O O O O Hf Hf O Hf Hf Hf Hf O Hf O O Hf Hf Hf O O O O O O Hf Hf O O O O O O O Hf O O Hf O O O O O Hf O Hf O O O O O O O Hf O Hf O Hf Hf O O O Hf O Hf Hf Sn O O B O Sn B O B O B O O O B O B O O O O", "tags": "111001111100101010001101100110101000101010111000011100101001101101110101111211211211111112111211211121221121112122111221211122121221121121112211111111111111111111111", "positions_angstrom": [[1.824, 6.768, 13.399], [4.191, 4.27, 10.923], [4.753, 8.57, 13.699], [3.596, 3.694, 6.727], [5.059, 10.08, 8.547], [7.218, 4.76, 14.52], [3.112, 4.679, 12.058], [10.359, 9.932, 12.348], [8.566, 4.6, 13.499], [1.391, 9.488, 12.507], [6.963, 6.134, 8.315], [6.933, 4.547, 8.605], [9.324, 10.038, 11.114], [4.485, 0.013, 5.337], [1.381, 4.556, 16.209], [4.47, 0.942, 7.851], [4.233, 9.775, 9.859], [0.477, 1.61, 7.994], [4.698, 9.013, 7.399], [1.615, 8.083, 7.186], [6.634, 3.27, 14.675], [10.372, 5.902, 9.427], [4.222, 6.594, 6.68], [10.109, 4.247, 11.373], [7.698, 3.701, 10.994], [10.227, 4.294, 7.336], [6.672, 10.283, 8.714], [5.709, 9.436, 12.772], [3.869, 5.106, 15.328], [5.058, 1.201, 6.334], [8.197, 6.237, 11.599], [3.952, 9.093, 5.936], [10.034, 0.134, 9.818], [4.401, 7.62, 5.399], [2.312, 8.982, 5.977], [0.42, 6.954, 7.114], [3.338, 6.103, 12.95], [8.428, 6.353, 7.612], [4.278, 3.106, 9.767], [5.656, 6.439, 7.422], [0.494, 9.305, 15.873], [4.059, 3.789, 8.275], [3.697, 0.332, 10.974], [3.442, 1.814, 10.342], [7.177, 3.24, 9.528], [4.502, 2.638, 5.883], [7.608, 0.792, 7.815], [0.862, 3.185, 7.811], [8.03, 2.126, 8.686], [7.559, 7.572, 10.945], [2.259, 10.286, 11.425], [0.678, 4.797, 10.302], [9.959, 5.845, 7.853], [2.048, 3.235, 6.711], [8.788, 8.578, 10.695], [10.395, 0.1, 8.248], [6.848, 7.116, 9.575], [1.39, 3.783, 9.238], [3.802, 5.15, 6.079], [4.83, 0.163, 12.125], [4.089, 0.699, 17.826], [8.996, 0.065, 7.386], [7.994, 5.207, 15.867], [3.852, 0.364, 16.196], [0.916, 9.347, 7.987], [8.637, 4.704, 11.854], [5.774, 2.518, 9.794], [6.44, 8.382, 11.772], [6.688, 1.162, 6.499], [1.891, 5.32, 11.196], [2.917, 7.122, 7.595], [6.199, 5.858, 13.942], [4.467, 7.824, 18.714], [1.167, 2.92, 19.947], [8.929, 2.104, 19.651], [6.374, -0.106, 24.534], [7.041, 1.522, 15.459], [8.482, 1.358, 13.98], [8.304, 5.671, 22.894], [0.508, 2.49, 14.922], [0.668, 1.582, 17.757], [9.568, 3.63, 22.152], [2.631, 1.3, 15.656], [7.901, 0.829, 18.626], [2.477, 3.238, 15.09], [5.836, 5.77, 21.601], [2.279, 6.992, 19.26], [5.403, 5.962, 19.658], [-0.279, 2.036, 21.18], [4.902, 5.471, 23.403], [7.153, 6.306, 18.501], [5.232, 1.891, 21.552], [8.751, 9.816, 19.848], [3.215, 9.062, 23.362], [5.286, 9.647, 19.701], [9.911, 5.554, 21.459], [7.241, 7.249, 22.188], [0.906, 5.607, 19.136], [1.915, 9.677, 18.443], [2.843, 6.954, 17.347], [6.287, 4.472, 24.378], [9.622, 4.02, 17.204], [0.007, 7.172, 22.658], [5.134, 9.513, 23.343], [0.901, 3.902, 18.111], [6.289, 8.013, 20.446], [7.048, 2.337, 22.444], [3.837, 2.449, 20.113], [1.92, 9.855, 13.977], [3.098, 7.547, 21.019], [1.626, 2.134, 22.278], [10.292, 6.999, 15.875], [2.379, 0.206, 22.106], [5.7, 7.541, 23.514], [8.168, 0.493, 11.717], [7.879, 4.414, 18.263], [6.897, 2.431, 17.419], [6.02, -0.074, 21.726], [4.26, 3.758, 22.38], [6.734, 9.546, 18.264], [3.148, 6.202, 23.906], [2.613, 3.829, 21.235], [0.774, 5.631, 13.755], [8.059, 8.117, 18.886], [8.183, 8.928, 22.805], [9.527, 0.462, 22.249], [0.93, 0.234, 20.297], [8.539, 2.058, 24.483], [4.418, 3.054, 16.135], [1.475, 5.297, 21.871], [4.095, 0.948, 22.93], [10.081, 5.13, 15.38], [5.318, 0.539, 15.573], [7.816, 0.586, 23.364], [6.152, 3.999, 19.517], [9.827, 8.974, 21.587], [7.941, 3.713, 23.579], [9.007, 4.8, 19.768], [3.51, 5.257, 19.836], [6.036, 1.204, 19.599], [2.098, 7.329, 22.661], [1.093, 9.261, 22.41], [2.336, 1.221, 18.895], [4.931, 2.822, 18.282], [4.603, 6.847, 14.611], [8.788, 7.275, 20.712], [3.153, 9.411, 15.991], [4.096, 7.468, 17.365], [5.046, 7.505, 16.414], [0.138, 0.871, 15.982], [7.908, 0.558, 13.07], [8.669, 0.795, 16.622], [-0.298, 8.248, 16.408], [1.422, 7.874, 12.298], [1.111, 9.549, 19.495], [2.373, 7.607, 14.717], [9.351, 8.45, 17.44], [6.894, 10.24, 13.591], [4.531, 4.41, 16.295], [3.552, -0.048, 20.461], [2.238, 9.005, 15.042], [2.79, 3.044, 17.968], [5.131, 4.808, 17.449], [0.646, 8.334, 19.907], [2.844, 3.52, 13.128]]}, "run_times": ["melt and quench of 2 cells with the learned potential PET-MAD, 64 runs (165 atoms): 3,891 to 7,274 s each on 4 vCPUs (AMD EPYC).", "r²SCAN relaxation, 127 runs (165 atoms): 132 to 909 s each on 16 vCPUs (AMD EPYC, Intel Xeon).", "HSE06 single point, 4 runs (165 atoms): 714 to 772 s each on 16 vCPUs (Intel Xeon)."]}